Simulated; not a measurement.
{"formula": "BaCa2Al", "space_group": "P4mm", "property": "magnetic ground state among collinear orders", "method": {"name": "r²SCAN", "program": "dft", "known_error": "On metals with no moment on V to Ni or in an f shell in our tests, it told rightly whether a magnet has a net moment or is an antiferromagnet in 4 of 7, gave moments to 7 of 18 that have no magnetic order, and made weak magnets' moments several times too large. Its competing phases and elements may have used any of our builds. Put on one zero, their energies agreed within 0.13 meV per atom in nine of ten, but about one magnetic run in fifty ended in another state."}, "notes": ["The moments are spins alone, and a site's is that within a sphere whose radius is about 0.4 of its atom's shortest bond.", "A label such as Ca2 counts that element's sites, in the structure's order.", "The polarisation is averaged over about 0.1 eV."], "caution": "Some of these results are doubtful; see the notes after them.", "values": {"magnetic_order": "ferromagnetic", "kind_of_order_is_decided_in_this_method": false, "net_moment_μB_per_formula_unit": 0.29, "magnetisation_T": 0.021, "site_moments_μB": {"Ba": 0.03, "Ca2": 0.06, "Al": -0.03}, "spin_polarisation_at_fermi_level_percent": 13}, "structure": {"cell": {"a": 4.003, "c": 9.754}, "sites": [["Ba", "1a", 0, 0, 0], ["Ca", "1a", 0, 0, 0.3824], ["Ca", "1b", 0.5, 0.5, 0.6569], ["Al", "1b", 0.5, 0.5, 0.2281]], "relaxed_in": "r²SCAN", "starting_structure": "a calculated one from the Alexandria database"}, "ground_state": {"method": "r²SCAN", "program": "dft", "energy_above_hull_meV_per_atom": 75}, "notes_on_the_results": {"notes": ["The magnetic order is undecided, since a rougher run with opposed spins, which are slight within the atomic spheres, ended near or below parallel spins and wasn't followed up. The values are for the lowest of the other states. DFT often gives a metal weak moments that the real one lacks, so this one's may not be real.", "No state is clearly lower than this one, of those found from five collinear starts. One rougher run, whose opposed spins are slight within the atomic spheres, ended 1.7 meV per magnetic atom above parallel spins, and isn't counted among the other states. The atoms that count as magnetic here are all of the Ba, half of the Ca and all of the Al."]}}